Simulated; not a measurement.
{"material": "amorphous GeO₂", "defect": "Nb in place of Ge", "method": "These results are calculated by density functional theory, in the hybrid HSE06 unless a key names another functional. The film is modelled by 6 periodic cells, with no surface, which were chosen from 11 for a low energy and a wide gap. First the learned potential PET-MAD-S 1.6 quenched them from the melt at about 60 K/ps, with springs to keep hot anions from pairing. r²SCAN then aged each by keeping whichever of over 100 local disturbances lowered it, and r²SCAN+rVV10 relaxed it to zero stress. Plain r²SCAN then relaxed its atoms once more. Each site is a random Ge atom of a cell. The film only relaxes about the defect, and isn't melted or annealed with it, so an impurity that was there during growth may be bonded otherwise. Our plane-wave PAW DFT code relaxed each charge at fixed volume and spin, first in r²SCAN (500 eV) from distorted starts and from the neighbouring charges' structures, and then in HSE06 (450 eV) from the best of those, at the k-point (¼, ¼, ¼), with Γ too for the band edges. Spin–orbit coupling and zero-point motion are left out. Charged cells have Kumagai and Oba's correction, and vertical levels that of Gake et al., both in our own code, with the film's dielectric constants from perturbation theory in r²SCAN, at Γ in one to three of its cells.", "known_error": "In our tests, mostly on vacancies, H and main-group guests in oxides and nitrides, a site's thermodynamic level in HSE06 moved by 0.05 eV in VASP at the same structures (root mean square), by 0.2 in a cell four times as large, and by 0.2 with 60% more starts, which moved a mean of six sites by 0.1. Most hardly moved, and a few by 1 eV or more. Those starts moved HSE06's vertical levels by 0.4 eV, and formation energies in both HSE06 and r²SCAN by 0.2, apart from two sites in Si₃N₄. Where we compared them, HSE06's gaps of such cells lay from about 1.5 eV under measured ones (SiO₂ and AlN) to about 1 over (Nb₂O₅), so whether a level near an edge is in a real film's gap isn't settled.", "check_against_measurements": "In HSE06, eleven vertical levels in amorphous oxides were 0.9 eV from measured absorption, photoemission and detrapping energies (root mean square), which misses our bar of 0.6, though an absorption also has the attraction that these leave out. The error in a change was 1.2 eV, against 2.1 for predicting none. HSE06's thermodynamic levels in two silicate glasses failed against redox potentials in melts: under 80% of pairs were in order, and changes were worse than predicting none. A melt compensates each charge and these cells don't, and the errors follow the defect's charge, by about 1 eV for each unit.", "definitions": "A level is the Fermi level at which two relaxed charges are equal in energy, whatever barrier lies between them. A vertical level keeps the atoms of its first charge, and has no attraction between electron and hole. Each method's edges are its own highest filled and lowest empty levels of the same cell with nothing added. They can be tail states, and they and the film's own traps can lie on the miscoordinated atoms that a fast quench leaves. U is the level at which a charge gains an electron less that at which it loses one. It is given only at sites where every carrier is on or beside the defect, and the spin on the Nb changes in both steps with no bond between anions made or broken, so its mean needn't be the difference of the mean levels. A carrier counts as spread if under about half of it lies in a sphere of 15 atoms' volume. So small a cell can't hold a shallow, hydrogen-like state. A state with no unpaired electron is spin-restricted. Each method has its own state of each charge, which is the lowest that it found, except that one with a spread carrier has to be 0.7 eV lower to count, and one with a carrier trapped elsewhere 0.5 eV. Charges that weren't tried can be lower, as the film itself can trap further carriers. A bond is any contact within 0.45 Å of the covalent radii's sum that no third atom bridges at over 80°. Formation energies have the Fermi level at the method's own valence edge, and exchange atoms with bcc Nb and Ge. They leave out what the glass itself gained, where undoing the defect shows a gain. If the Nb held all the change, its formal valence would be the charge plus 4. An atom's spin or share is that in its Voronoi cell.", "charges_tried": ["+1", "0", "−1"], "site": "2 of 6", "place_angstrom": [9.55, 2.2, 9.81], "bonds_of_the_Ge_that_was_there_in_r2scan": "O at 1.74, O at 1.74, O at 1.74, O at 1.75 Å", "the_host_cells_atoms_by_number_of_bonds_in_r2scan": {"Ge": {"4": 36}, "O": {"2": 72}}, "structure_before_relaxing_made_from_the_r2scan_host": {"lattice_angstrom": [[11.994, -0.055, -0.457], [-0.064, 13.009, -0.021], [-0.457, 0.013, 11.754]], "positions_angstrom": {"Ge1": [7.3, 2.34, 7.74], "Ge2": [1.09, 11.44, 0.11], "Ge3": [5.47, 3.15, 1.85], "Ge4": [3.83, 7.28, 7.82], "Ge5": [9.53, 8.63, 2.75], "Ge6": [8.11, 8.25, 7.25], "Ge7": [3.83, 7.45, 4.79], "Ge8": [6.72, 4.62, 4.1], "Ge9": [0.98, 6.2, 7.11], "Ge10": [3.81, 0.71, 3.23], "Ge11": [1.48, 1.6, 10.77], "Ge12": [1.47, 12.85, 5.11], "Ge13": [7.43, 9.04, 10.18], "Ge14": [3.12, 9.73, 11.31], "Ge15": [3.67, 4.79, 3.41], "Ge16": [11.74, 3.31, 0.39], "Ge17": [9.01, 2.86, 5.45], "Ge18": [10.55, 12.72, -0.31], "Ge19": [7.4, 6.18, 11.47], "Ge20": [8.37, 11.04, 0.94], "Ge21": [4.8, 7.33, 10.65], "Ge22": [1.98, 1.33, 7.74], "Ge23": [4.63, 1.23, 11.28], "Ge24": [10.37, 5.74, 1.64], "Ge25": [10.98, 8.35, 5.73], "Ge26": [3.99, 10.48, 8.29], "Ge27": [5.05, 0.28, 8.36], "Ge28": [11.16, 3.31, 3.51], "Ge29": [7.72, 5.34, 8.5], "Ge30": [1.89, 3.65, 5.6], "Ge31": [5.19, 11.58, 1.57], "Ge32": [1.78, 9.92, 6.02], "Ge33": [0.87, 13.34, 2.28], "Ge34": [10.55, 4.41, 7.74], "Ge35": [6.94, 7.78, 4.35], "O36": [7.86, 2.24, 9.4], "O37": [2.5, 1.13, 2.12], "O38": [5.7, 6.48, 11.89], "O39": [-1.41, 2.97, 9.07], "O40": [10.24, 8.97, 4.3], "O41": [6.8, 4.12, 2.42], "O42": [7.4, 3.29, 4.96], "O43": [4.49, 12.12, 3.08], "O44": [7.03, 4.07, 7.52], "O45": [4.67, 12.85, 0.51], "O46": [6.0, 2.44, 0.37], "O47": [1.86, 9.96, -0.32], "O48": [9.89, 4.22, 6.12], "O49": [8.22, 7.65, 10.91], "O50": [9.85, 2.27, 4.05], "O51": [0.22, 9.52, 6.7], "O52": [3.33, 0.41, 8.34], "O53": [7.82, 8.27, 2.91], "O54": [1.02, 1.81, 9.09], "O55": [7.39, 8.74, 5.74], "O56": [11.37, 11.22, -0.68], "O57": [2.59, 8.61, 5.21], "O58": [0.21, 3.27, 5.37], "O59": [2.58, 3.56, 4.01], "O60": [3.15, 2.06, 10.89], "O61": [9.46, 5.46, 8.6], "O62": [4.46, 10.11, 1.01], "O63": [5.26, 8.08, 3.99], "O64": [5.27, 11.62, 7.91], "O65": [11.98, 2.78, 2.06], "O66": [4.09, 4.27, 1.8], "O67": [0.99, 0.32, 6.7], "O68": [3.06, 6.42, 3.59], "O69": [5.6, 0.65, 9.97], "O70": [11.61, 5.08, 0.57], "O71": [0.65, 2.89, 11.63], "O72": [2.58, 10.77, 7.31], "O73": [4.51, 8.89, 7.85], "O74": [4.41, 6.71, 6.28], "O75": [2.59, 2.71, 6.87], "O76": [0.31, 13.44, 3.92], "O77": [5.04, 4.74, 4.51], "O78": [6.9, 11.31, 1.81], "O79": [9.74, 2.93, 11.39], "O80": [2.06, 7.32, 7.94], "O81": [3.62, 10.73, 9.97], "O82": [7.93, 9.41, 8.55], "O83": [9.83, 8.08, 7.01], "O84": [5.72, 8.79, 10.31], "O85": [9.55, 10.11, 1.82], "O86": [4.5, 6.4, 9.18], "O87": [2.08, 5.3, 6.12], "O88": [3.26, 7.99, 11.12], "O89": [7.21, 6.86, 7.81], "O90": [7.19, 5.08, 10.13], "O91": [11.65, 13.74, 0.64], "O92": [10.46, 4.89, 3.18], "O93": [1.53, 11.14, 4.8], "O94": [1.25, 11.67, 1.85], "O95": [-2.0, 0.58, 10.39], "O96": [11.81, 6.82, 5.54], "O97": [8.61, 1.74, 6.73], "O98": [5.07, 1.9, 3.04], "O99": [8.75, 5.49, 1.02], "O100": [12.15, 5.08, 7.77], "O101": [1.73, 12.87, -0.7], "O102": [9.11, 12.6, 0.67], "O103": [3.1, 0.61, 4.83], "O104": [7.48, 6.12, 4.56], "O105": [7.74, 10.5, 11.05], "O106": [5.89, 1.41, 7.34], "O107": [10.54, 7.45, 1.95], "Nb108": [9.55, 2.2, 9.81]}}, "gap_in_hse06_ev": 5.3, "gap_in_r2scan_ev": 4.03, "levels": [{"charges": "+1/0", "above_valence_edge_in_hse06_ev": 4.75, "below_conduction_edge_in_hse06_ev": 0.55, "above_valence_edge_in_r2scan_ev": 3.86}, {"charges": "0/−1", "above_valence_edge_in_hse06_ev": 4.27, "below_conduction_edge_in_hse06_ev": 1.03, "above_valence_edge_in_r2scan_ev": 3.28}, {"charges": "+1/−1", "above_valence_edge_in_hse06_ev": 4.51, "below_conduction_edge_in_hse06_ev": 0.79, "above_valence_edge_in_r2scan_ev": 3.57}], "vertical_levels": [{"from_charge": "0", "to_charge": "+1", "above_valence_edge_in_hse06_ev": 3.62, "below_conduction_edge_in_hse06_ev": 1.68}, {"from_charge": "−1", "to_charge": "0", "above_valence_edge_in_hse06_ev": 2.1, "below_conduction_edge_in_hse06_ev": 3.2}], "u_by_charge_in_hse06_ev": {"0": -0.48}, "states_in_hse06": [{"charge": "+1", "unpaired_electrons": 0, "lowest_of_the_charges_tried_at_fermi_levels": "below 4.51 eV", "formation_energy_in_r2scan_ev": -5.33, "correction_included_in_hse06_ev": 0.36, "bonds_of_the_added_Nb": "O at 1.83, O at 1.84, O at 1.85, O at 1.86, O at 2.55 Å", "unpaired_electrons_tried_in_either_method": [0], "starts": {"HSE06": 1, "r²SCAN": 8}, "largest_force_ev_per_angstrom": 0.026, "relaxed_positions_of_atoms_that_moved_over_0.15_angstrom": {"Ge1": [7.14, 2.34, 7.52], "Ge16": [11.88, 3.43, 0.39], "Ge17": [8.94, 2.9, 5.3], "Ge29": [7.62, 5.18, 8.51], "Ge34": [10.56, 4.36, 7.51], "O36": [7.84, 2.23, 9.16], "O39": [-1.2, 2.81, 8.65], "O44": [6.76, 4.05, 7.5], "O45": [4.85, 12.79, 0.37], "O48": [9.79, 4.31, 5.96], "O61": [9.32, 4.72, 8.72], "O69": [5.64, 0.81, 9.85], "O79": [9.94, 3.07, 11.23], "O89": [7.43, 6.73, 7.8], "O100": [11.99, 5.29, 7.74], "O106": [5.84, 1.28, 7.16], "Nb108": [9.62, 2.33, 9.57]}}, {"charge": "0", "unpaired_electrons": 1, "carriers": "on or beside the defect", "formation_energy_in_r2scan_ev": -1.47, "bonds_of_the_added_Nb": "O at 1.91, O at 1.93, O at 1.93, O at 1.94, O at 2.53 Å", "atoms_with_most_spin": [{"atom": "Nb108", "spin": 0.74}], "other_minima": [{"uncorrected_energy_over_this_in_hse06_ev": 0.59, "unpaired_electrons": 1}], "unpaired_electrons_tried_in_either_method": [1], "starts": {"HSE06": 2, "r²SCAN": 11}, "largest_force_ev_per_angstrom": 0.038, "relaxed_positions_of_atoms_that_moved_over_0.15_angstrom": {"Ge1": [7.1, 2.39, 7.66], "Ge9": [0.98, 6.37, 7.08], "Ge11": [1.56, 1.51, 10.89], "Ge29": [7.58, 5.22, 8.51], "Ge34": [10.57, 4.5, 7.55], "O36": [7.71, 2.28, 9.29], "O39": [-1.01, 3.01, 8.65], "O44": [6.7, 4.09, 7.51], "O45": [4.84, 12.86, 0.49], "O48": [9.77, 4.44, 6.0], "O54": [1.01, 1.58, 9.24], "O61": [9.27, 4.78, 8.73], "O70": [11.74, 5.09, 0.65], "O71": [0.83, 2.86, 11.75], "O75": [2.47, 2.67, 6.97], "O79": [9.99, 3.04, 11.21], "O83": [9.9, 7.99, 6.91], "O87": [2.07, 5.26, 6.33], "O89": [7.39, 6.77, 7.77], "O90": [7.02, 5.14, 10.13], "O94": [1.11, 11.61, 1.92], "O96": [11.97, 6.96, 5.35], "O97": [8.63, 1.96, 6.84], "O100": [11.88, 5.6, 7.78], "O101": [1.85, 12.81, -0.5], "O106": [5.84, 1.31, 7.19], "Nb108": [9.61, 2.37, 9.43]}}, {"charge": "−1", "unpaired_electrons": 0, "carriers": "on or beside the defect", "lowest_of_the_charges_tried_at_fermi_levels": "above 4.51 eV", "formation_energy_in_r2scan_ev": 1.81, "correction_included_in_hse06_ev": 0.19, "bonds_of_the_added_Nb": "O at 1.78, O at 1.86, O at 1.89, O at 1.92, Ge at 2.67 Å", "unpaired_electrons_tried_in_either_method": [0, 2], "starts": {"HSE06": 1, "r²SCAN": 13}, "largest_force_ev_per_angstrom": 0.037, "relaxed_positions_of_atoms_that_moved_over_0.15_angstrom": {"Ge1": [7.6, 1.96, 7.6], "Ge2": [0.83, 11.37, 0.13], "Ge3": [5.36, 3.22, 1.75], "Ge11": [1.34, 1.39, 10.77], "Ge14": [2.86, 9.68, 11.37], "Ge15": [3.6, 4.88, 3.32], "Ge16": [11.9, 3.36, 0.36], "Ge17": [8.97, 2.92, 5.24], "Ge18": [10.21, 12.86, -0.27], "Ge20": [8.32, 10.95, 1.05], "Ge22": [2.15, 1.43, 7.65], "Ge29": [7.85, 5.17, 8.5], "Ge33": [0.72, 13.2, 2.3], "Ge34": [10.57, 4.46, 7.47], "O36": [8.32, 1.31, 9.04], "O37": [2.35, 0.98, 2.12], "O39": [-1.5, 2.98, 8.68], "O43": [4.56, 12.26, 2.89], "O44": [7.33, 3.7, 7.71], "O45": [5.45, 12.66, 0.17], "O47": [1.59, 9.84, -0.29], "O48": [9.81, 4.33, 5.9], "O50": [9.81, 2.43, 3.8], "O52": [3.48, 0.35, 7.88], "O53": [7.89, 8.14, 2.97], "O54": [1.56, 2.03, 9.12], "O56": [11.12, 11.32, -0.66], "O59": [2.46, 3.69, 3.86], "O60": [3.04, 1.71, 11.27], "O61": [9.57, 5.46, 8.48], "O62": [4.13, 10.23, 1.04], "O64": [5.33, 11.55, 8.23], "O66": [4.05, 4.41, 1.7], "O69": [5.48, 1.15, 9.71], "O75": [2.68, 2.79, 6.69], "O78": [6.77, 10.83, 1.84], "O79": [9.98, 2.96, 11.2], "O81": [3.38, 10.6, 10.0], "O82": [7.83, 9.28, 8.58], "O89": [7.26, 6.64, 7.75], "O90": [7.34, 4.96, 10.14], "O91": [11.53, 13.71, 0.74], "O92": [10.6, 5.02, 3.12], "O94": [1.01, 11.52, 1.88], "O95": [-0.46, 0.94, 10.13], "O97": [8.79, 1.62, 6.36], "O98": [4.89, 2.02, 2.95], "O100": [12.2, 5.05, 7.61], "O101": [1.83, 12.65, -0.56], "O102": [8.98, 12.52, 1.0], "O106": [6.18, 1.09, 7.11], "Nb108": [10.03, 1.84, 9.71]}}]}